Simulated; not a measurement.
{"formula": "ZrTiC2", "space_group": "R-3m", "property": "orbital make-up of the electronic states", "method": {"name": "r²SCAN, with Löwdin's projections of the states", "program": "our DFT code", "known_error": "In our tests on 61 crystals, our DFT code and VASP agreed within 0.05 eV on a centre and 1 point on a share nine times in ten, but another choice of orbitals often changes a share by 10 to 60% of itself, and typically moves a centre by 0.1 eV, or by 0.3 for an early metal's d and 0.7 for a metal's p."}, "notes": ["Our DFT code projects the states on free atoms' orbitals, made orthogonal by Löwdin's method, and our own script averages over energy, so counts and shares are approximate.", "A shell's centre is the mean energy of the middle 80% of its filled states, over all its element's atoms, and its marks are the means around their 10% and 90% points. Its count includes its share of the bonds, so a formally empty shell has one too.", "Energies are from the Fermi level, and states are counted down to −17 eV. A shell may have gaps between its marks, so its centre is a mean and needn't be a level. Weight in a distant band can pull a mark far out, and the centre too.", "Densities of states are of both spins, and are converged to about 5%, except beside narrow peaks and in dips. Those at the Fermi level are averaged over about 0.1 eV, so beside a steep edge they take in its tail.", "The rest of the states lies in shells that aren't named, such as most elements' outer s, or in no orbital, as between the atoms. Most metals' empty p shells aren't projected on, so their neighbours' counts and shares take in part of that weight."], "caution": "The crystal's structure or ground state is in some doubt; see the notes after the results.", "values": {"filled_shells": {"Zr 4d": {"electrons_per_atom": 2.8, "centre_eV": null, "lower_mark_eV": null, "upper_mark_eV": -1.4}, "Ti 3d": {"electrons_per_atom": 2.6, "centre_eV": null, "lower_mark_eV": null, "upper_mark_eV": -1.3}, "C 2p": {"electrons_per_atom": 3.3, "centre_eV": -2.77, "lower_mark_eV": -4.4, "upper_mark_eV": -1.2}}, "states_at_the_fermi_level_per_eV_per_atom": 0.13, "mean_states_per_eV_per_atom_in_ranges_from_the_fermi_level": {"−1.5 to 0 eV": 0.26, "−0.3 to 0 eV": 0.12, "0 to 0.3 eV": 0.14, "0 to 1.5 eV": 0.23}, "shares_at_the_fermi_level_percent": {"C 2p": 58, "Ti 3d": 22, "Zr 4d": 17, "the rest": 3}, "states_at_the_fermi_level_per_eV_per_atom_of_its_element": {"Zr 4d": 0.087, "Ti 3d": 0.11, "C 2p": 0.15}}, "structure": {"cell": {"a": 3.209, "c": 15.635}, "sites": [["Zr", "3a", 0, 0, 0], ["Ti", "3b", 0, 0, 0.5], ["C", "6c", 0, 0, 0.2448]], "relaxed_in": "r²SCAN", "starting_structure": "a calculated one from the Materials Project"}, "ground_state": {"method": "r²SCAN", "program": "our DFT code", "energy_above_hull_meV_per_atom": 64, "magnetic_order": "none"}, "notes_on_the_results": {"notes": ["Part of Zr 4d lies far down, among the s bands, which pull its lower mark down to −9.9 eV, and can pull its centre too, which comes out at −3.54 eV, so neither is given as a value.", "Part of Ti 3d lies far down, among the s bands, which pull its lower mark down to −7.6 eV, and can pull its centre too, which comes out at −2.77 eV, so neither is given as a value.", "Within 1.5 eV of the Fermi level the density of states, per eV and atom and averaged over about 0.1 eV, is highest (0.51) at the lower end of that range. Within 1.5 eV of the Fermi level it is lowest (0.11) at −0.15 eV.", "The remaining notes are on the crystal's structure and ground state.", "Learned potentials relaxed some other structures of this formula and put them higher, and DFT didn't calculate them, so one may still be lower."]}, "run_times": {"this_property": ["Our DFT code, r²SCAN single point with density of states (4 atoms, 13×13×13 k-mesh, 24×24×24 k-mesh for the density of states): 8 s on 16 vCPUs (AMD EPYC)."]}}